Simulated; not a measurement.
{"formula": "TlCr3Se5", "space_group": "C2/m", "property": "a calculation that gave no result", "of": {"calculation": "magnetocrystalline anisotropy", "settings": {"functional": "r2SCAN", "self-consistent": false}}, "method": {"name": "magnetocrystalline anisotropy, for the crystal as relaxed in r²SCAN", "program": "dft"}, "notes": ["The remaining notes are on the crystal's structure and ground state.", "With spin–orbit coupling a gap in r²SCAN is usually too narrow, so it needn't be nearer the real one than the gap without.", "r²SCAN can choose the wrong magnetic order, or give one to a crystal that really has none."], "caution": "The crystal's structure or ground state is in some doubt; see the notes after the results.", "structure": {"cell": {"a": 20.288, "b": 3.691, "c": 12.793, "beta": 122.93}, "sites": [["Tl", "4i", 0.2396, 0, 0.3201], ["Cr", "2a", 0, 0, 0], ["Cr", "2c", 0, 0, 0.5], ["Cr", "4i", 0.3371, 0, 0.1124], ["Cr", "4i", 0.4862, 0, 0.73], ["Se", "4i", 0.0762, 0, 0.8948], ["Se", "4i", 0.0923, 0, 0.4193], ["Se", "4i", 0.2447, 0, 0.8818], ["Se", "4i", 0.4178, 0, 0.8451], ["Se", "4i", 0.4225, 0, 0.3498]], "relaxed_in": "r²SCAN", "starting_structure": "a calculated one from the Materials Project"}, "ground_state": {"method": "r²SCAN", "program": "dft", "energy_above_hull_meV_per_atom": 0, "magnetic_order": "ferrimagnetic", "kind_of_order_is_decided_in_this_method": false}, "notes_on_the_results": {"notes": ["The anisotropy is not settled, since the spins' response to spin–orbit coupling comes out unstable. An unstable response may be the method's fault, or the calculated collinear order may be no minimum.", "The remaining notes are on the crystal's structure and ground state.", "The magnetic order is undecided, since the lowest states are too close to rank with confidence.", "The gap depends on the order: in r²SCAN and on the same k-points, another state, with a net moment of 9.0 μB per formula unit, has a gap that is 0.39 eV narrower.", "The ground state's band edges weren't searched for again with spin–orbit coupling, so its gap with that may be too wide.", "Without a U, the gap in r²SCAN of a compound with moments on an open d shell can be several times too narrow."]}, "run_times": {"this_calculation": ["r²SCAN single point with force-theorem magnetic anisotropy, stopped by an error, 3 runs (18 atoms, 48 k-points, spin-polarised): 87 s to 3.3 min each on 16 vCPUs (AMD EPYC), summing to 6.2 min."]}}